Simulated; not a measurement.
{"formula": "Hg2ZnCl6", "space_group": "C2/c", "property": "Bader charges", "method": {"name": "r²SCAN+rVV10, with Bader's analysis of the density", "program": "our DFT code", "known_error": "In our tests on over 100 crystals, our DFT code's and VASP's mean charges of an element differed by 0.01 e in the median, and by about 0.3 e at most, in perchlorates, where our DFT code's match a calculation with all the electrons."}, "notes": ["Sites are numbered by element in the order of the structure's list, and are given only where an element's atoms differ by 0.05 e or more.", "A Bader charge is not an oxidation state: in a salt it's usually smaller, and in an alloy it also counts how the atoms share the space.", "Our own script averages the atoms' charges, and gives any maximum of the density on a bond between two like atoms of a non-metal or metalloid to those atoms.", "The values leave out spin–orbit coupling.", "The remaining notes are on the crystal's structure and ground state.", "The gap of a halide in r²SCAN+rVV10 is typically 25 to 35% too narrow, by our tests."], "structure": {"cell": {"a": 12.45, "b": 13.456, "c": 5.993, "beta": 108.97}, "sites": [["Hg", "8f", 0.2165, 0.0928, 0.4873], ["Zn", "4e", 0, 0.3173, 0.25], ["Cl", "8f", 0.1121, 0.2564, 0.5924], ["Cl", "8f", 0.1287, 0.4164, 0.1377], ["Cl", "8f", 0.1182, 0.0845, 0.075]], "relaxed_in": "r²SCAN+rVV10", "starting_structure": "a calculated one from the Alexandria database"}, "values": {"mean_charges_e": {"Hg": 0.92, "Zn": 1.18, "Cl": -0.5}, "charges_of_unlike_sites_e": {"Cl1": -0.56, "Cl2": -0.5, "Cl3": -0.45}, "mean_basin_volumes_Å3": {"Hg": 21.4, "Zn": 12.4, "Cl": 30.0}}, "ground_state": {"method": "r²SCAN+rVV10", "program": "our DFT code", "energy_above_hull_meV_per_atom": 43, "magnetic_order": "none"}, "run_times": {"this_property": ["Our DFT code, r²SCAN+rVV10 single point with Bader charges (18 atoms, 90 k-points): 10 s on 16 vCPUs (AMD EPYC)."]}}